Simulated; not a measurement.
{"formula": "Eu2AlSbO7", "space_group": "Imma", "property": "relaxed structure and formation energy", "method": {"name": "r²SCAN", "program": "dft", "known_error": "On oxides and halides in our tests, it missed measured formation enthalpies by 0.07 eV per atom and volumes by 1% on average. Its competing phases and elements may have used any of our builds. Put on one zero, their energies agreed within 0.13 meV per atom in nine of ten, but about one magnetic run in fifty ended in another state."}, "notes": ["A learned potential took the relaxation's first steps, and DFT finished it. No distortion of lower symmetry was looked for, except any that an order of spins or orbitals brings, so the crystal may be unstable against one.", "The values with spin–orbit coupling rest on a further run, with no atom moved and the spins started along c. All the others leave it out.", "The hull is built from a list of measured and predicted phases of these elements, in the same method. Most of those were relaxed by a learned potential and then loosely by DFT, which in a few left the potential's cell as it was.", "A label such as Eu1 counts that element's sites, in the structure's order.", "Our list of phases has no other structure of this formula, so none was compared.", "r²SCAN puts Eu's filled 4f levels too high, which narrows the gap of a compound of divalent Eu or closes it, and its volume can be 5% too small. It also binds trivalent Eu too weakly, by about 0.6 eV for each Eu atom beyond its usual error, in our test against measurement.", "Its two gaps alone don't show whether spin–orbit coupling has inverted the bands.", "Beside the open 4f shell of trivalent Ce, Eu or Yb, the gap in r²SCAN usually opens at the 4f levels, and was 4 to 8 times too narrow in our tests on five oxides.", "r²SCAN can choose the wrong magnetic order, or give one to a crystal that really has none."], "caution": "Some of these results are doubtful; see the notes after them.", "structure": {"cell": {"a": 7.198, "b": 7.271, "c": 10.166}, "sites": [["Eu", "4a", 0, 0, 0], ["Eu", "4c", 0.25, 0.25, 0.25], ["Al", "4d", 0.25, 0.25, 0.75], ["Sb", "4b", 0, 0, 0.5], ["O", "4e", 0, 0.25, 0.127], ["O", "4e", 0, 0.25, 0.4182], ["O", "4e", 0, 0.25, 0.8243], ["O", "16j", 0.2019, 0.0499, 0.6263]], "relaxed_in": "r²SCAN", "before_relaxation": {"source": "a guess, made by putting other elements into another crystal's structure, and relaxing or resizing it with learned potentials", "space_group": "Imma", "cell": {"a": 7.183, "b": 7.263, "c": 10.165}, "sites": [["Eu", "4a", 0, 0, 0], ["Eu", "4c", 0.25, 0.25, 0.25], ["Al", "4d", 0.25, 0.25, 0.75], ["Sb", "4b", 0, 0, 0.5], ["O", "4e", 0, 0.25, 0.1269], ["O", "4e", 0, 0.25, 0.4183], ["O", "4e", 0, 0.25, 0.8245], ["O", "16j", 0.2018, 0.05, 0.6265]]}}, "values": {"formation_energy_eV_per_atom": -2.774, "energy_above_hull_meV_per_atom": 0, "cohesive_energy_eV_per_atom": 5.54, "band_gap_eV": 0.09, "gap_is_direct": false, "least_direct_gap_eV": 0.11, "density_g_per_cm3": 7.05, "volume_Å3_per_atom": 12.09, "magnetic_order": "ferromagnetic", "kind_of_order_is_decided_in_this_method": true, "net_moment_μB_per_formula_unit": 12.0, "formation_energy_with_spin_orbit_eV_per_atom": -2.783, "band_gap_with_spin_orbit_eV": 0.12, "dimensions_of_bonding": 3, "is_polar": false, "nearest_neighbours_Å": {"Al–O": 1.95, "Sb–O": 1.97, "Eu–O": 2.19}, "neighbours": {"Eu1 and Eu2": "8 O (2 at 2.19 to 2.23 and 6 at 2.48 to 2.55 Å, the nearest two 180° apart)", "Al": "6 O at 1.95 Å [AlO₆ octahedron, angles 84 to 96°]", "Sb": "6 O (4 at 1.97 and 2 at 2.00 Å) [SbO₆ octahedron, angles 84 to 96°]", "O1": "4 Eu (2 at 2.19 and 2 at 2.23 Å)", "O2": "2 Sb at 2.00 Å (131° apart) and 2 Eu at 2.48 Å", "O3": "2 Al at 1.95 Å (134° apart) and 2 Eu at 2.55 Å", "O4": "1 Al at 1.95 Å, 1 Sb at 1.97 Å (Al–O–Sb 133°) and 2 Eu at 2.53 and 2.54 Å"}, "shortest_distances_of_other_pairs_Å": {"Eu–Eu": 3.6, "Eu–Sb": 3.6, "Al–Al": 3.6, "Eu–Al": 3.61, "Al–Sb": 3.61, "Sb–Sb": 3.64}, "lowest_mixture_of_other_formulas": [{"formula": "Eu3SbO7", "space_group": "Cmcm", "share_of_atoms": 0.5, "formation_energy_eV_per_atom": -2.771, "structure_is_from": "the Materials Project"}, {"formula": "EuSbO4", "space_group": "P2_1/c", "share_of_atoms": 0.273, "formation_energy_eV_per_atom": -2.328, "structure_is_from": "the Materials Project"}, {"formula": "Al2O3", "space_group": "R-3c", "share_of_atoms": 0.227, "formation_energy_eV_per_atom": -3.308, "structure_is_from": "the Materials Project"}], "energy_above_that_mixture_meV_per_atom": -2}, "notes_on_the_results": {"notes": ["Through its 8 O, Eu1 shares edges with 6 Eu, 4 Al and 2 Sb. Through its 8 O, Eu2 shares edges with 6 Eu, 2 Al and 4 Sb. Through its 6 O, Al shares edges with 6 Eu, and corners with 2 Al (Al–O–Al 134°) and 4 Sb. Through its 6 O, Sb shares edges with 6 Eu, and corners with 4 Al and 2 Sb (Sb–O–Sb 131°).", "The formation energy is relative to distorted bcc Eu (antiferromagnetic in r²SCAN), fcc Al, rhombohedral Sb and O₂ molecules.", "The relaxed crystal is itself among the listed phases, one built by analogy with a form of Gd₂GaSbO₇.", "Its Eu has a moment of about 6 μB, which marks it as trivalent, or nearly so. The real trivalent ion has no moment in its ground state, since its orbital moment, which is left out here, cancels its spin. r²SCAN also puts its one empty majority-spin 4f level at or just above the Fermi level, which closes any real gap or makes it far too narrow.", "The band gap is indirect, from a point near k = (0.26, 0, 0) to the zone-boundary point k = (0.5, 0, 0.5). Both edges of the gap belong to the majority spin. The least direct gap within one spin lies at a point near k = (0.22, 0, 0). Here k is in the reciprocal axes of the conventional cell."]}, "run_times": {"relaxation_and_ground_state": ["The learned potential PET-OMat, first guess at the structure, which DFT may not use (22 atoms): 10 s on 4 vCPUs (AMD EPYC).", "r²SCAN single point (22 atoms, 48 k-points, spin-polarised): 48 s on 4 vCPUs (Intel Xeon).", "r²SCAN single point, 16 runs (spin-polarised): from 14 s (22 atoms, 5×5×5 k-mesh, light settings) to 3.5 min (44 atoms, 192 k-points) on 16 vCPUs (Intel Xeon), summing to 12 min.", "r²SCAN relaxation (22 atoms, 5×5×5 k-mesh, spin-polarised, 5 steps): 37 s on 16 vCPUs (Intel Xeon).", "r²SCAN single point with band energies, 3 runs (22 atoms, spin-polarised): from 25 s (384 k-points, bands at 30 k-points) to 77 s (384 k-points, bands at 155 k-points) on 16 vCPUs, summing to 2.1 min.", "r²SCAN+SOC single point with band energies, 2 runs (22 atoms, 5×5×5 k-mesh): 57 s (bands at 16 k-points) and 73 s (with a search for the band edges over many further k-points) on 16 vCPUs (Intel Xeon).", "Together these used 4.6 vCPU-hours."]}}